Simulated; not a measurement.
{"formula": "Pd2Au2Sn", "space_group": "Imma", "property": "optical response and colour of a metal", "method": {"name": "r²SCAN", "program": "dft", "known_error": "In our tests on 21 metals, its reflectance near 633 nm missed the measured one by 4 percentage points in the median, but by 19 to 28 in copper, TiN and AuAl₂, and in an earlier test by 38 in VN."}, "notes": ["The spectrum is that of independent particles, without local fields or spin–orbit coupling. The free electrons' damping isn't calculated, but taken as 0.1 eV. The transitions between bands are smeared by 0.1 eV, and their lifetimes, which would smooth peaks and dips, are left out.", "A reflectance is a flat surface's at normal incidence, and the colour is that of its mirror reflection in daylight. They and ε are means over polarisations. The film is free-standing and has that mean ε, and the sunlight is AM1.5G. The sphere is far smaller than the wavelength, and a value for a range is a mean over photon energy.", "r²SCAN puts the filled d bands of Au too high, so any transitions from them begin too low, in a true metal by some tenths of an eV.", "The lowest plasmon is taken as the first energy at which ε₁ rises through zero with an ε₂ under 2, or under 5 if that zero is sharp."], "structure": {"cell": {"a": 4.572, "b": 5.783, "c": 13.331}, "sites": [["Pd", "8h", 0, 0.0021, 0.1856], ["Au", "4e", 0, 0.25, -0.0003], ["Au", "4e", 0, 0.25, 0.6255], ["Sn", "4e", 0, 0.25, 0.3692]], "relaxed_in": "r²SCAN", "starting_structure": "a calculated one from the Alexandria database"}, "values": {"unscreened_plasma_energy_of_free_electrons_eV": 6.05, "least_unscreened_plasma_energy_over_polarisations_eV": 5.39, "polarisation_of_plasmon_and_onset": "along a", "lowest_plasmon_eV": null, "interband_onset_eV": null, "reflectance_percent": {"450 nm": 49, "550 nm": 55, "633 nm": 59, "650 nm": 60}, "permittivity_at_633_nm": {"ε1": -6.8, "ε2": 14}, "interband_ε2": {"0.5 eV": 61, "0.75 eV": 36, "1 eV": 28, "1.25 eV": 18, "1.5 eV": 15, "2 eV": 13, "3 eV": 10, "5 eV": 6.1}, "plasmonic_quality_−ε1/ε2_at_633_nm": 0.5, "colour_CIELAB": {"L*": 79, "a*": 1, "b*": 6, "C*": 6}, "sunlight_absorbed_by_an_opaque_piece_percent": 33, "daylight_through_a_10_nm_film_percent": 33, "width_of_hyperbolic_range_eV": 0.0, "absorption_of_a_small_sphere_in_water_um2_per_um3": {"400 to 700 nm": 22, "700 to 1350 nm": 5.1}, "mean_interband_ε2_from_800_to_2500_nm": 29}, "ground_state": {"method": "r²SCAN", "program": "dft", "energy_above_hull_meV_per_atom": 66, "magnetic_order": "none"}, "notes_on_the_results": {"notes": ["The free electrons' plasma energy is 6.05 eV (6.9 along a, 5.4 along b and 5.8 along c). The plasmon is given for light polarised along a, where the crystal conducts best. That polarisation's ε₁ first rises through zero at 9.51 eV, but with an ε₂ of 2.7 that is too damped to count as a plasmon. With such a loss a zero counts only if its width is under a fifth of its energy, and this one's width is 7.33 eV. That polarisation has no plasmon up to 24 eV.", "For light polarised along a, the ε₂ of the transitions between bands is already over 1 at 0.3 eV, the lowest energy that is looked at, so no onset is given.", "At 633 nm, depending on the polarisation, it reflects 62% along a, 57% along b and 60% along c, a contrast of 5 points.", "The absorption of a small sphere of it in water has no strong, clear peak between 0.5 and 5 eV, but rises to 73 μm² per μm³ by 5 eV. The sphere's plasmon needs ε₁ near −3.5 and a small ε₂.", "From 2.97 eV to 3.05 eV, ε₁ is negative for one polarisation and positive for another. But to count as hyperbolic it has to be larger in size than ε₂ in both, and no such range is 0.05 eV wide. Within that stretch it comes nearest at 3.00 eV, where ε is −3.3 + 9.6i along a, 0.07 + 11i along b and −1.9 + 11i along c."]}, "run_times": {"this_property": ["r²SCAN single point with independent-particle optics (10 atoms, 320 k-points, 160-point k-mesh for the optics, 164 bands, k·p interpolation between the k-points): 3.2 min on 4 vCPUs (AMD EPYC)."]}}